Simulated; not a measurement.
{"guest": "Si", "face": "Rh(110)", "about": "Si in place of Rh, from the face inwards. That bears on whether it gathers at the face of a growing film of Rh, or is buried in it.", "method": "Plane-wave PAW DFT in VASP 6.6.1, with its usual datasets at 450 eV. rev-vdW-DF2 made the structures, from the proposals of the learned potential PET-MAD. RPBE, BEEF-vdW and r²SCAN+rVV10 are single points on those, with all lengths scaled to each one's own lattice. The face is an ideal one, in a small cell with no other defect, and energies are electronic unless they say otherwise. The slab is Rh48, 9.3 Å thick with its lowest 12 atoms held, in a cell of 0.61 nm² by 22.9 Å. Its k-mesh is 3×3 for structures and 4×4 shifted for energies, which are extrapolated from a Gaussian smearing of 0.2 eV, and have a dipole correction. The slab's runs have no spin, and each state was tested for a magnet from one start in rev-vdW-DF2. Against rev-vdW-DF2's, lengths are +1.2% in RPBE, +1.2% in BEEF-vdW, -0.3% in r²SCAN+rVV10. The guest is counted from solid Si, and the atom that it replaces from solid Rh.", "search": "One Rh atom was replaced in each of 4 of its planes. At each site, PET-MAD relaxed 32 starts up to 1.5 Å off the site, and DFT the lowest one or two that stayed within 2.4 Å of it and left the other atoms on theirs. Any structure in which whole planes of the film had slid was set aside, even if lower, since these values are for the unfaulted film. The guest may be lower between the atoms, on top of the face, or where a neighbour has filled the site, none of which is sought here, and nor is any barrier.", "known_errors": ["Our check against measurements, mostly quoted ones, had only lone atoms in pure metals, with no halogen and only two on a lattice site. It added the interstitials' zero-point energies. For the deepest H's energy against the enthalpy of solution in the bulk, in 14 cases (H), rev-vdW-DF2 was off by a mean 0.11 eV (24% of their mean size), and by 21% in the changes between them, which met our mark. The first figure is 42% in RPBE, 52% in BEEF-vdW and 23% in r²SCAN+rVV10. For the face's state against the deepest, beside the enthalpy of segregation, in 15 cases (C, S, Si and H), rev-vdW-DF2 was off by a mean 0.29 eV (23% of their mean size), and by 56% in the changes between them, which missed our mark. The first figure is 25% in RPBE, 25% in BEEF-vdW and 30% in r²SCAN+rVV10. Those on a lattice site were off by 0.70 eV (50%) and 0.75 eV (79%), against measurements that we had marked beforehand as weak.", "In random samples, the differences between a case's states and tops moved by a mean 0.01 eV (1% of their mean size) and at most 0.10 eV, in 174 cases, with two more k-points each way in rev-vdW-DF2. Lone atoms' formation energies then moved by a mean 0.01 eV (1% of their mean size) and at most 0.14 eV, in 171 cases. The Bader charges' grid wasn't tested.", "Our DFT code, a second code with its own datasets, differed on the energies between states and tops by a mean 0.02 eV (1% of their mean size) and at most 0.14 eV, in 122 cases, and in r²SCAN+rVV10 by a mean 0.02 eV (1% of their mean size) and at most 0.15 eV, in 122 cases. It didn't repeat the formation energies.", "On lattice sites, a larger slab moved those differences in rev-vdW-DF2 by a mean 0.11 eV (13% of their mean size) and at most 0.53 eV, in 18 cases, and the formation energies by a mean 0.09 eV (5% of their mean size) and at most 0.59 eV, in 20 cases.", "Between the atoms, a larger slab moved those differences in rev-vdW-DF2 by a mean 0.08 eV (4% of their mean size) and at most 0.37 eV, in 9 cases, and the formation energies by a mean 0.05 eV (4% of their mean size) and at most 0.20 eV, in 9 cases.", "With three times the starts, on the same potential, 1 of 119 states and 1 of 15 tops were new or over 0.05 eV lower."], "sites": [{"site_under_the_outermost_atoms_Å": 0.0, "the_guest_lies": "in the site", "formation_energy_eV": {"rev-vdW-DF2": -2.24, "RPBE": -2.1, "BEEF-vdW": -2.07, "r²SCAN+rVV10": -2.41, "range": "0.34 eV, 15% of their mean size", "signs": "agree"}, "energy_over_that_at_5.2_Å_eV": {"rev-vdW-DF2": -0.92, "RPBE": -0.75, "BEEF-vdW": -0.72, "r²SCAN+rVV10": -0.95, "range": "0.23 eV, 28% of their mean size", "signs": "agree"}, "in_rev-vdW-DF2": {"move_off_the_site_Å": 0.2, "height_over_the_clean_face's_outermost_atoms_Å": -0.2, "nearest_neighbours_Å": {"Rh": [2.43, 2.51, 2.51, 2.51, 2.51, 2.64, 2.64]}, "bader_charge_e": 0.62, "largest_move_of_a_film_atom_Å": 0.07, "it_and_its_neighbours_Å": "Si 0.00 0.00 -0.20; Rh 0.00 0.00 -2.63; Rh -1.34 -1.88 -1.18; Rh 1.34 1.88 -1.18; Rh 2.23 -0.62 -1.19; Rh -2.23 0.62 -1.19; Rh -0.88 2.48 0.04; Rh 0.88 -2.48 0.04"}}, {"site_under_the_outermost_atoms_Å": 1.2, "the_guest_lies": "in the site", "formation_energy_eV": {"rev-vdW-DF2": -1.72, "RPBE": -1.72, "BEEF-vdW": -1.72, "r²SCAN+rVV10": -1.9, "range": "0.18 eV, 10% of their mean size", "signs": "agree"}, "energy_over_that_at_5.2_Å_eV": {"rev-vdW-DF2": -0.4, "RPBE": -0.38, "BEEF-vdW": -0.37, "r²SCAN+rVV10": -0.45, "range": "0.08 eV, 20% of their mean size", "signs": "agree"}, "in_rev-vdW-DF2": {"move_off_the_site_Å": 0.0, "height_over_the_clean_face's_outermost_atoms_Å": -1.2, "nearest_neighbours_Å": {"Rh": [2.5, 2.5, 2.51, 2.51, 2.67, 2.71, 2.71, 2.72, 2.72, 2.72, 2.72]}, "bader_charge_e": 0.81, "largest_move_of_a_film_atom_Å": 0.13, "it_and_its_neighbours_Å": "Si 0.00 0.00 -1.20; Rh -1.25 -1.81 -0.01; Rh 1.25 1.81 -0.01; Rh 2.12 -0.62 -0.02; Rh -2.12 0.62 -0.02; Rh 0.00 0.00 -3.87; Rh 1.35 1.90 -2.58; Rh -1.35 -1.90 -2.58; Rh -2.25 0.63 -2.58; Rh 2.25 -0.63 -2.58; Rh 0.91 -2.56 -1.25; Rh -0.91 2.56 -1.25"}}, {"site_under_the_outermost_atoms_Å": 4.0, "the_guest_lies": "in the site", "formation_energy_eV": {"rev-vdW-DF2": -1.36, "RPBE": -1.39, "BEEF-vdW": -1.39, "r²SCAN+rVV10": -1.5, "range": "0.14 eV, 10% of their mean size", "signs": "agree"}, "energy_over_that_at_5.2_Å_eV": {"rev-vdW-DF2": -0.04, "RPBE": -0.04, "BEEF-vdW": -0.04, "r²SCAN+rVV10": -0.04, "range": "0.00 eV, of values near zero", "signs": "agree"}, "in_rev-vdW-DF2": {"move_off_the_site_Å": 0.01, "height_over_the_clean_face's_outermost_atoms_Å": -3.94, "nearest_neighbours_Å": {"Rh": [2.63, 2.63, 2.64, 2.64, 2.64, 2.67, 2.67, 2.68, 2.68, 2.68, 2.68, 2.68]}, "bader_charge_e": 0.71, "largest_move_of_a_film_atom_Å": 0.1, "it_and_its_neighbours_Å": "Si 0.00 0.00 -3.94; Rh 1.33 1.88 -5.22; Rh -1.33 -1.88 -5.22; Rh -2.22 0.62 -5.22; Rh 2.22 -0.62 -5.22; Rh 0.00 0.00 -1.30; Rh -0.89 2.51 -3.95; Rh 0.89 -2.51 -3.95; Rh 0.00 0.00 -6.62; Rh 1.34 1.89 -2.60; Rh -1.34 -1.89 -2.60; Rh 2.24 -0.63 -2.60; Rh -2.24 0.63 -2.60"}}, {"site_under_the_outermost_atoms_Å": 5.2, "the_guest_lies": "in the site", "formation_energy_eV": {"rev-vdW-DF2": -1.32, "RPBE": -1.35, "BEEF-vdW": -1.36, "r²SCAN+rVV10": -1.46, "range": "0.14 eV, 10% of their mean size", "signs": "agree"}, "in_rev-vdW-DF2": {"move_off_the_site_Å": 0.04, "height_over_the_clean_face's_outermost_atoms_Å": -5.27, "nearest_neighbours_Å": {"Rh": [2.63, 2.63, 2.64, 2.64, 2.65, 2.66, 2.66, 2.66, 2.68, 2.69, 2.69, 2.69]}, "bader_charge_e": 0.69, "largest_move_of_a_film_atom_Å": 0.04, "it_and_its_neighbours_Å": "Si 0.00 0.00 -5.27; Rh 1.33 1.87 -3.98; Rh -1.33 -1.87 -3.98; Rh 2.22 -0.62 -3.97; Rh -2.22 0.62 -3.97; Rh 0.00 0.00 -7.92; Rh 0.00 0.00 -2.61; Rh -0.89 2.51 -5.24; Rh 0.89 -2.51 -5.24; Rh 1.34 1.89 -6.63; Rh -1.34 -1.89 -6.63; Rh 2.23 -0.63 -6.63; Rh -2.23 0.63 -6.63"}}], "run_times": ["rev-vdW-DF2 single points on a crystal at several volumes in VASP, 2 runs (1 to 2 atoms): 361 to 395 s each on 16 vCPUs (AMD EPYC).", "RPBE single points on a crystal at several volumes in VASP, 2 runs (1 to 2 atoms): 23 to 28 s each on 16 vCPUs (AMD EPYC, Intel Xeon).", "BEEF-vdW single points on a crystal at several volumes in VASP, 2 runs (1 to 2 atoms): 242 to 395 s each on 16 vCPUs (AMD EPYC, Intel Xeon).", "r²SCAN+rVV10 single points on a crystal at several volumes in VASP, 2 runs (1 to 2 atoms): 82 to 367 s each on 16 vCPUs (AMD EPYC).", "a search with the learned potential PET-MAD, 5 runs (48 atoms): 37 to 74 s each on 16 vCPUs (AMD EPYC, Intel Xeon).", "rev-vdW-DF2 relaxation of a slab in VASP, with the learned potential PET-MAD choosing the steps, 6 runs (48 atoms): 611 to 1,099 s each on 16 vCPUs (AMD EPYC).", "rev-vdW-DF2 single point on a slab in VASP, with Bader's charges by critic2, 5 runs (48 atoms): 685 to 758 s each on 16 vCPUs (AMD EPYC, Intel Xeon).", "RPBE, BEEF-vdW and r²SCAN+rVV10 single points on a slab in VASP, 5 runs (48 atoms): 1,880 to 5,609 s each on 16 vCPUs (AMD EPYC, Intel Xeon).", "rev-vdW-DF2 test for spin in VASP, 5 runs (48 atoms): 2,279 to 7,636 s each on 16 vCPUs (AMD EPYC, Intel Xeon)."]}